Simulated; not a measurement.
{"formula": "V2CuSb3", "space_group": "P-4m2", "property": "Bader charges", "method": {"name": "r²SCAN, with Bader's analysis of the density", "program": "our DFT code", "known_error": "In our tests on over 100 crystals, our DFT code's and VASP's mean charges of an element differed by 0.01 e in the median, and by about 0.3 e at most, in perchlorates, where our DFT code's match a calculation with all the electrons."}, "notes": ["Sites are numbered by element in the order of the structure's list, and are given only where an element's atoms differ by 0.05 e or more.", "A Bader charge is not an oxidation state: in a salt it's usually smaller, and in an alloy it also counts how the atoms share the space.", "Our own script averages the atoms' charges, and gives any maximum of the density on a bond between two like atoms of a non-metal or metalloid to those atoms.", "Electrons between the atoms, as in an electride, count as an atom's unless the density has a maximum there.", "The values leave out spin–orbit coupling.", "The remaining notes are on the crystal's structure and ground state.", "r²SCAN can give a metal moments that are too large, or that the real one lacks, and can choose the wrong order."], "caution": "The crystal's structure or ground state is in some doubt; see the notes after the results.", "structure": {"cell": {"a": 3.705, "c": 8.063}, "sites": [["V", "2g", 0, 0.5, 0.2619], ["Cu", "1a", 0, 0, 0], ["Sb", "1b", 0.5, 0.5, 0], ["Sb", "2g", 0, 0.5, 0.6201]], "relaxed_in": "r²SCAN", "starting_structure": "a calculated one from the Alexandria database"}, "values": {"mean_charges_e": {"V": 0.93, "Cu": -0.23, "Sb": -0.54}, "charges_of_unlike_sites_e": {"Sb1": -0.45, "Sb2": -0.59}, "mean_basin_volumes_Å3": {"V": 11.8, "Cu": 14.2, "Sb": 24.3}}, "ground_state": {"method": "r²SCAN", "program": "our DFT code", "energy_above_hull_meV_per_atom": 123, "magnetic_order": "ferromagnetic", "kind_of_order_is_decided_in_this_method": false}, "notes_on_the_results": {"notes": ["The remaining notes are on the crystal's structure and ground state.", "The magnetic order is undecided, since the lowest states are too close to rank with confidence."]}, "run_times": {"this_property": ["Our DFT code, r²SCAN single point with Bader charges (6 atoms, 784 k-points, spin-polarised): 83 s on 4 vCPUs (AMD EPYC)."]}}